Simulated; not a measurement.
{"formula": "Mg2SnO4", "space_group": "P4_122", "property": "Mössbauer parameters", "of": {"nucleus": "119Sn"}, "method": {"name": "r²SCAN", "program": "dft", "known_error": "In our tests its isomer shifts missed 27 measured ones by 0.12 mm/s on average, and its splittings were typically a quarter off, and too large for tin(II)."}, "notes": ["The parameters are for atoms at rest. Velocities are for the γ ray of 23.87 keV. The splitting has the sign of eQVzz, for the excited level's tabulated quadrupole moment Q of −132 mb (Stone, IAEA, INDC(NDS)-0833, 2021).", "The isomer shift is against CaSnO₃ or SnO₂, from the density at the nucleus by a straight line that is fitted to the measured shifts of 27 sites. How well it ranks similar crystals hasn't been tested.", "Spin–orbit coupling is left out, which can move the gradients at and beside Sn. In our tests it moved some heavy elements' by next to nothing, and Bi's in Bi₂Se₃ by over half.", "Where the asymmetry is near 1, the signs and Vzz's axis say little.", "The remaining notes are on the crystal's structure and ground state.", "The gap in r²SCAN is typically 20 to 30% too narrow, by our tests."], "structure": {"cell": {"a": 6.113, "c": 8.635}, "sites": [["Mg", "4a", 0, 0.2326, 0], ["Mg", "4c", 0.251, 0.251, 0.375], ["Sn", "4b", 0.5, 0.2343, 0], ["O", "8d", 0.0132, 0.2532, 0.7578], ["O", "8d", 0.2552, 0.4782, 0.9905]], "relaxed_in": "r²SCAN", "starting_structure": "a calculated one from the Alexandria database"}, "values": {"sites": {"Sn": {"isomer_shift_mm_per_s": 0.19, "quadrupole_splitting_mm_per_s": 0.42, "Vzz_1e21_V_per_m2": -4.43, "asymmetry": 0.96, "Vzz_axis": "at 45° to its shortest bond (to O)"}}}, "ground_state": {"method": "r²SCAN", "program": "dft", "energy_above_hull_meV_per_atom": 0, "magnetic_order": "none"}, "notes_on_the_results": {"notes": ["By Löwdin's projections, Sn's valence shell holds 0.85 s and 1.57 p electrons, of which the p orbital along the axis of Vzz holds 0.53 electrons, and the two across it 0.52 each on average. These counts move charge from anions to cations, so they compare only between sites with like neighbours, and to about 0.03 electron. In our tests an imbalance of under 0.2 electron followed the gradient poorly. In a few test crystals an s electron was worth about +3.6 mm/s of shift, and a p electron −0.4."]}, "run_times": {"this_property": ["r²SCAN single point with electric field gradients (28 atoms, 108 k-points): 28 s on 4 vCPUs (AMD EPYC).", "r²SCAN single point (28 atoms, 108 k-points): 29 s on 4 vCPUs (AMD EPYC).", "Together these used 3.8 vCPU-minutes."]}}